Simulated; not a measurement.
{"formula": "Hf8C2N3", "space_group": "C2/m", "property": "plasma frequency and Fermi velocity", "method": {"name": "r²SCAN", "program": "The DFT code and BoltzTraP2 26.3.1", "known_error": "In our tests on 28 metals, its plasma frequencies missed the measured ones by 13% in the median and were mostly too high, most of all in the magnets Fe and FeSn, at 1.7 and 2.6 times the measured."}, "notes": ["BoltzTraP2 interpolated the bands from 2248 irreducible k-points. The sums over the Fermi surface are at 300 K, without spin–orbit coupling. The plasma frequency is Drude's, unscreened. All electrons are taken to have one mean free path λ, which isn't calculated. Correlations that make electrons heavier are left out."], "values": {"plasma_frequency_eV": 2.98, "rms_fermi_velocity_1e5_m_per_s": 3.68, "resistivity_times_mean_free_path_1e-16_ohm_m2": 21.7, "lowest_plasma_frequency_eV": 2.62, "highest_plasma_frequency_eV": 3.41, "resistivity_times_mean_free_path_along_best_axis_1e-16_ohm_m2": 16.6, "resistivity_times_mean_free_path_along_worst_axis_1e-16_ohm_m2": 26.3}, "structure": {"cell": {"a": 10.569, "b": 6.463, "c": 5.547, "beta": 91.19}, "sites": [["Hf", "4i", 0.1171, 0, 0.6769], ["Hf", "4i", 0.3788, 0, 0.3396], ["Hf", "8j", 0.129, 0.2452, 0.1654], ["C", "4i", 0.2583, 0, 0.002], ["N", "2a", 0, 0, 0], ["N", "4h", 0, 0.248, 0.5]], "relaxed_in": "r²SCAN", "starting_structure": "a calculated one from the Alexandria database"}, "ground_state": {"method": "r²SCAN", "program": "dft", "energy_above_hull_meV_per_atom": 90, "magnetic_order": "none"}, "notes_on_the_results": {"notes": ["The plasma frequency is 3.41 eV at 3° from c, 2.84 at 3° from the normal to the bc plane and 2.62 along b, with a root mean square of 2.98. On their own k-mesh, these sums have 0.36 states per eV and atom at the Fermi level.", "The resistivity times λ is 16.6 × 10⁻¹⁶ Ω m² normal to the ab plane, 25.2 along a and 26.3 along b, with a harmonic mean of 21.7."]}, "run_times": {"this_property": ["r²SCAN single point with band energies, 8 runs (13 atoms, 240 k-points): from 12 s (bands at 105 k-points) to 59 s (bands at 1,124 k-points) on 16 vCPUs (AMD EPYC), summing to 4.8 min.", "BoltzTraP2, band interpolation and Boltzmann transport, 4 runs (13 atoms, 5 bands): from 3 s (105 irreducible k-points) to 26 s (2,248 irreducible k-points) on 4 vCPUs (AMD EPYC), summing to 37 s.", "Together these used 80 vCPU-minutes."]}}